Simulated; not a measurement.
{"formula": "Ba3Al2Sb4", "space_group": "C2/m", "property": "band gap", "method": {"name": "HSE06, without phonons or spin–orbit coupling, but for the values that name the coupling", "program": "dft", "known_error": "In our tests HSE06 closed several narrow gaps, of up to 0.3 eV, and an optical one of 0.75 eV. A zero can also be false where the real crystal has a lower symmetry."}, "caution": "The crystal's structure or ground state is in some doubt; see the notes after the results.", "values": {"band_gap_eV": 0.0, "band_gap_with_spin_orbit_eV": 0.0}, "structure": {"cell": {"a": 17.537, "b": 4.533, "c": 8.414, "beta": 110.6}, "sites": [["Ba", "2a", 0, 0, 0], ["Ba", "4i", 0.1274, 0, 0.5461], ["Al", "4i", 0.3287, 0, 0.0253], ["Sb", "4i", 0.2142, 0, 0.1854], ["Sb", "4i", 0.471, 0, 0.2774]], "relaxed_in": "r²SCAN+rVV10", "starting_structure": "a calculated one from the Open Quantum Materials Database"}, "ground_state": {"method": "r²SCAN+rVV10", "program": "dft", "energy_above_hull_meV_per_atom": 43, "band_gap_eV": 0.0, "band_gap_with_spin_orbit_eV": 0.0, "magnetic_order": "none"}, "notes_on_the_results": {"notes": ["The bands touch, cross or nearly do, so any gap is under 0.05 eV.", "The band edges aren't followed once the gap has closed, so how far the bands overlap or have crossed is unknown.", "When HSE06 is made self-consistent with spin–orbit coupling, any gap is still under 0.05 eV.", "The remaining notes are on the crystal's structure and ground state.", "Another structure of this formula, one built by analogy with a form of Ba₃Al₂As₄, in space group Pnma, lies 40 meV per atom below the crystal.", "The ground state's bands, in r²SCAN+rVV10, touch or overlap only slightly, and that functional can close a real gap."]}, "run_times": {"this_property": ["HSE06 single point with band energies (9 atoms, 72 k-points, bands at 5 k-points): 28 s on 16 vCPUs (Intel Xeon).", "HSE06+SOC single point with band energies (9 atoms, 72 k-points, bands at 1 k-point): 2.1 min on 32 vCPUs (Intel Xeon).", "Together these used 76 vCPU-minutes."]}}